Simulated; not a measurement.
{"formula": "MnSb2O6", "space_group": "P4_2/mnm", "property": "refractive index and optical absorption", "method": {"name": "r²SCAN+U by independent particles, moved to HSE06's gap, without excitons, local fields, phonons or spin–orbit coupling", "program": "dft", "known_error": "Our tests don't cover a spectrum that fails its checks."}, "notes": ["HSE06 can hold up moments and open a false gap in a compound that is really a metal, as many with one d electron or a mixed valence are.", "The remaining notes are on the crystal's structure and ground state.", "In our tests on oxides of divalent Mn or Ni, the gap in r²SCAN with a U was mostly too narrow, by up to 1.8 eV.", "r²SCAN+U can choose the wrong magnetic order, or give one to a crystal that really has none."], "caution": "Some of these results are doubtful; see the notes after them.", "values": {"refractive_index_at_589_nm": null, "onset_of_direct_absorption_at_1_per_μm_eV": null}, "structure": {"cell": {"a": 4.732, "c": 9.423}, "sites": [["Mn", "2a", 0, 0, 0], ["Sb", "4e", 0, 0, 0.3323], ["O", "4f", 0.3151, 0.3151, 0], ["O", "8j", 0.2979, 0.2979, 0.3228]], "relaxed_in": "r²SCAN+U (U = 1.7 eV on Mn)", "starting_structure": "a calculated one from the Alexandria database"}, "ground_state": {"method": "r²SCAN+U", "program": "dft", "energy_above_hull_meV_per_atom": 9, "magnetic_order": "antiferromagnetic"}, "notes_on_the_results": {"notes": ["The unshifted direct gap is under 0.15 eV. The dipoles grow as one over that gap, and a shift doesn't shrink them, so the absorption near the edge can be far too high. So none of the figures in these notes is given as a value.", "Optical spectrum by independent particles, in the DFT code with r²SCAN+U, without excitons, local fields, phonons or spin–orbit coupling. Every transition is moved up by 0.82 eV, which makes the least direct gap 0.96 eV, as in HSE06. That is also its band gap.", "The transition across r²SCAN+U's least direct gap is forbidden or nearly so: its Kane energy 2|p|²/m is under 0.01 eV. The first one at that point whose mean Kane energy is 1 eV or more lies 2.35 eV higher.", "Averaged over polarisations, absorption reaches 1 per μm (10⁴ cm⁻¹) at 1.63 eV, which is 0.66 eV above the band gap of 0.96 eV, and 10 per μm at 3.47 eV. At 589 nm (2.10 eV) it is 1.4 per μm. Direct absorption that is under 1 per μm, but can still matter in a thick piece, begins at the least direct gap of 0.96 eV.", "Some polarisation reaches 1 per μm at 1.36 eV, and at 1.83 eV all of them do, a spread of 0.47 eV. By axis, it is first reached at 1.37 eV across c and 1.83 eV along c.", "Up to 8 eV, the mean ε₂, smoothed by 0.1 eV, has a peak of 2.7 at 7.3 eV.", "With the ions held, the mean permittivity is 4.24 in the static limit, for a long-wave index of 2.06 and a birefringence of 0.055. At 589 nm the mean refractive index is 2.10 (2.08 across c and 2.15 along c), with a birefringence of 0.069. That photon's energy lies above the direct gap, so the index there is the real part of a complex one, and can change fast with the wavelength. The mean index rises by 0.0385 from 656 to 486 nm, for an Abbe number of 28.6, which doesn't count, since the crystal absorbs at or near those wavelengths.", "Sunlight (AM1.5G) offers 50.2 mA/cm² above the band gap of 0.96 eV, of which a film 500 nm thick on a mirror, with no reflection at its front, absorbs 31.8. With only the radiative loss of a perfect absorber with that gap, the film's efficiency would be 19.5%.", "The shift exceeds the gap that it corrects, so the strength of the absorption near the edge is uncertain. In a magnet one shift for all transitions is crude, and those within an ion's own shell, which colour many such crystals, are missing. If p, d or f levels of Sb form a band edge, spin–orbit coupling mixes them, which can brighten a weak or forbidden transition, though not one that parity forbids, and can shrink the spread between polarisations.", "The order of its spins splits polarisations that the given structure makes alike, so the spread of the onsets is unsure, and the birefringence may owe something to that order.", "The remaining notes are on the crystal's structure and ground state.", "The crystal lies 9 meV per atom above another structure of this formula, a measured one (COD 1530956) in space group P321.", "The ground state's band edges weren't searched for again with spin–orbit coupling, so its gap with that may be too wide."]}, "run_times": {"this_property": ["HSE06 single point with band energies, 3 runs (36 atoms, 45 k-points, spin-polarised): from 58 s to 2.1 min (both of those: bands at 8 k-points) on 32 vCPUs (AMD EPYC), summing to 5.0 min.", "PBEsol+U single point, 2 runs (36 atoms, 12 k-points, spin-polarised): 14 to 15 s each on 4 vCPUs (AMD EPYC).", "PBEsol+U search for the lowest filling of the orbitals (36 atoms, 12 k-points, spin-polarised, light settings): 15 s on 4 vCPUs (AMD EPYC).", "r²SCAN+U single point with independent-particle optics (36 atoms, 216 k-points, 278 bands, k·p interpolation between the k-points, spin-polarised): 8.2 min on 16 vCPUs (Intel Xeon).", "r²SCAN+U single point with independent-particle optics (36 atoms, 216 k-points, 1 k-point for the optics, 61 empty bands, spin-polarised): 3.4 min on 16 vCPUs (Intel Xeon).", "Together these used 5.8 vCPU-hours."]}}